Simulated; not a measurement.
{"formula": "C15H11N3O3", "space_group": "Cc", "property": "Bader charges", "method": {"name": "r²SCAN+rVV10, with Bader's analysis of an all-electron density by linearised augmented plane waves (LAPW), on the structure that was relaxed by PAW", "program": "dft", "known_error": "We give no figure for the error by LAPW, which is used since the crystal has a C–C bond under 1.3 Å. How the electrons of a short C–C bond, triple or double, are divided between its two carbons is sensitive to the method and the basis, so those carbons' own charges are less sure than an element's mean."}, "notes": ["Sites are numbered by element in the order of the structure's list, and are given only where an element's atoms differ by 0.05 e or more.", "A Bader charge is not an oxidation state: in a salt it's usually smaller, and in an alloy it also counts how the atoms share the space.", "Our own script averages the atoms' charges, and gives any maximum of the density on a bond between two like atoms of a non-metal or metalloid to those atoms."], "caution": "The crystal's structure or ground state is in some doubt; see the notes after the results.", "values": {"mean_charges_e": {"C": 0.19, "H": 0.16, "O": -0.77, "N": -0.74}, "charges_of_unlike_sites_e": {"C1": -0.01, "C2": 0.08, "C3": 0.0, "C4": 0.03, "C5": -0.38, "C6": 0.43, "C7": 0.02, "C8": -0.01, "C9": 1.95, "C10": 0.0, "C11": 0.39, "C12": 0.0, "C13": 0.03, "C14": 0.27, "C15": -0.02, "H1": 0.1, "H2": 0.05, "H3": 0.48, "H4": 0.08, "H5": 0.22, "H6": 0.05, "H7": 0.48, "H8": 0.09, "H9": 0.08, "H10": 0.04, "H11": 0.06, "O1": -1.28, "O2": -0.52, "O3": -0.5, "N1": -1.28, "N2": -1.29, "N3": 0.36}, "mean_basin_volumes_Å3": {"C": 10.7, "H": 5.5, "O": 16.3, "N": 11.9}}, "structure": {"cell": {"a": 13.214, "b": 4.643, "c": 20.288, "beta": 98.03}, "sites": [["C", "4a", 0, 0.0538, 0], ["C", "4a", 0.0054, 0.2184, 0.7815], ["C", "4a", 0.0287, 0.4503, 0.8252], ["C", "4a", 0.0539, 0.4034, 0.5869], ["C", "4a", 0.0815, 0.1109, 0.7451], ["C", "4a", 0.0974, 0.0697, 0.5043], ["C", "4a", 0.1243, 0.297, 0.5487], ["C", "4a", 0.1488, 0.0269, 0.7153], ["C", "4a", 0.2294, 0.1158, 0.4312], ["C", "4a", 0.3351, 0.2964, 0.3128], ["C", "4a", 0.36, 0.07, 0.3573], ["C", "4a", 0.407, 0.4012, 0.2753], ["C", "4a", 0.4295, 0.4477, 0.0379], ["C", "4a", 0.4568, 0.2179, 0.0805], ["C", "4a", 0.4569, 0.0543, 0.8626], ["H", "4a", 0.0738, 0.4243, 0.1223], ["H", "4a", 0.1035, 0.5483, 0.8296], ["H", "4a", 0.1585, 0.2581, 0.9527], ["H", "4a", 0.2004, 0.3873, 0.5546], ["H", "4a", 0.2072, 0.0445, 0.1875], ["H", "4a", 0.2592, 0.3886, 0.3065], ["H", "4a", 0.2911, 0.2621, 0.9044], ["H", "4a", 0.3533, 0.5359, 0.0335], ["H", "4a", 0.3872, 0.4229, 0.7409], ["H", "4a", 0.4755, 0.2332, 0.8964], ["H", "4a", 0.4797, 0.2716, 0.4652], ["O", "4a", 0.2314, 0.3821, 0.4331], ["O", "4a", 0.2979, 0.2242, 0.1149], ["O", "4a", 0.4041, 0.1115, 0.6532], ["N", "4a", 0.1651, 0.0449, 0.9643], ["N", "4a", 0.2897, 0.0453, 0.8965], ["N", "4a", 0.3817, 0.1029, 0.1189]], "relaxed_in": "r²SCAN+rVV10", "starting_structure": "a measured one from the Crystallography Open Database"}, "ground_state": {"method": "r²SCAN+rVV10", "program": "dft", "energy_above_hull_meV_per_atom": 355, "magnetic_order": "none"}, "notes_on_the_results": {"notes": ["The remaining notes are on the crystal's structure and ground state.", "Its volume ends 7% smaller than in the measured structure from which it began. The calculation leaves out thermal and zero-point expansion.", "In our tests on crystals of molecules, so narrow a gap in r²SCAN+rVV10 was typically 25 to 40% narrower than HSE06's, which may itself be too narrow."]}, "run_times": {"this_property": ["r²SCAN+rVV10 all-electron LAPW single point with Bader charges (64 atoms, 80 k-points): 13 min on 16 vCPUs (Intel Xeon)."]}}